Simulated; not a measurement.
{"formula": "Sc2IrPdIn4", "space_group": "Amm2", "property": "Bader charges", "method": {"name": "r²SCAN, with Bader's analysis of the density", "program": "our DFT code", "known_error": "In our tests on over 100 crystals, our DFT code's and VASP's mean charges of an element differed by 0.01 e in the median, and by about 0.3 e at most, in perchlorates, where our DFT code's match a calculation with all the electrons."}, "notes": ["Sites are numbered by element in the order of the structure's list, and are given only where an element's atoms differ by 0.05 e or more.", "A Bader charge is not an oxidation state: in a salt it's usually smaller, and in an alloy it also counts how the atoms share the space.", "Our own script averages the atoms' charges, and gives any maximum of the density on a bond between two like atoms of a non-metal or metalloid to those atoms.", "Electrons between the atoms, as in an electride, count as an atom's unless the density has a maximum there.", "The values leave out spin–orbit coupling."], "structure": {"cell": {"a": 7.748, "b": 4.206, "c": 10.058}, "sites": [["Sc", "2a", 0, 0, 0], ["Sc", "2b", 0.5, 0, 0.1462], ["Ir", "2a", 0, 0, 0.3001], ["Pd", "2b", 0.5, 0, 0.8591], ["In", "4c", 0.201, 0, 0.7153], ["In", "4c", 0.2996, 0, 0.4398]], "relaxed_in": "r²SCAN", "starting_structure": "a calculated one from the Open Quantum Materials Database"}, "values": {"mean_charges_e": {"Sc": 1.58, "Ir": -1.8, "Pd": -1.35, "In": 0.0}, "charges_of_unlike_sites_e": {"Sc1": 1.6, "Sc2": 1.55, "In1": 0.03, "In2": -0.03}, "mean_basin_volumes_Å3": {"Sc": 12.8, "Ir": 26.5, "Pd": 23.1, "In": 22.2}}, "ground_state": {"method": "r²SCAN", "program": "our DFT code", "energy_above_hull_meV_per_atom": 58, "magnetic_order": "none"}, "run_times": {"this_property": ["Our DFT code, r²SCAN single point with Bader charges (8 atoms, 540 k-points): 76 s on 4 vCPUs (Intel Xeon)."]}}